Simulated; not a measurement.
{"formula": "MgMnTe2", "space_group": "P-4m2", "property": "refractive index and optical absorption", "method": {"name": "r²SCAN+rVV10 by independent particles, moved to HSE06's gap, without excitons, local fields, phonons or spin–orbit coupling", "program": "dft", "known_error": "We have no test on magnets, and in our tests on 54 other crystals with direct gaps over 1.2 eV, it missed the refractive index measured below the gap by 3% on average."}, "notes": ["In a magnet one shift for all transitions is crude, and those within an ion's own shell, which colour many such crystals, are missing. If p, d or f levels of Te form a band edge, spin–orbit coupling mixes them, which can brighten a weak or forbidden transition, though not one that parity forbids, and can shrink the spread between polarisations.", "Spin–orbit coupling, which is left out, narrows the band gap by an estimated 0.18 eV, and may move the onsets by as much.", "The onsets share the error of HSE06's gap. In our tests on eight chalcogenides of divalent manganese, HSE06 missed the measured gap by 0.3 eV on average, and was about 1 eV too narrow in the one oxide.", "The remaining notes are on the crystal's structure and ground state.", "Without a U, the gap in r²SCAN+rVV10 of a compound with moments on an open d shell can be several times too narrow.", "With spin–orbit coupling a gap in r²SCAN+rVV10 is usually too narrow, so it needn't be nearer the real one than the gap without.", "r²SCAN+rVV10 can choose the wrong magnetic order, or give one to a crystal that really has none."], "structure": {"cell": {"a": 4.495, "c": 6.363}, "sites": [["Mg", "1a", 0, 0, 0], ["Mn", "1c", 0.5, 0.5, 0.5], ["Te", "2g", 0, 0.5, 0.2576]], "relaxed_in": "r²SCAN+rVV10", "starting_structure": "a calculated one from the Materials Project"}, "values": {"refractive_index_at_long_wavelengths": 2.37, "electronic_permittivity": 5.63, "refractive_index_at_589_nm": 2.54, "refractive_index_at_589_nm_by_polarisation": {"across c": 2.56, "along c": 2.51}, "birefringence_at_long_wavelengths": 0.028, "birefringence_at_589_nm": 0.044, "abbe_number": 10, "onset_of_direct_absorption_at_1_per_μm_eV": 3.28, "onset_above_band_gap_eV": 0.05, "onset_of_direct_absorption_at_10_per_μm_eV": 3.49, "direct_absorption_at_589_nm_per_μm": 0, "efficiency_of_an_ideal_solar_cell_0.5_μm_thick_by_direct_absorption_percent": 2.4}, "ground_state": {"method": "r²SCAN+rVV10", "program": "dft", "energy_above_hull_meV_per_atom": 19, "magnetic_order": "antiferromagnetic"}, "notes_on_the_results": {"notes": ["Every transition is moved up by 0.67 eV, which makes the least direct gap 3.23 eV, as in HSE06. That is also its band gap.", "The transition across r²SCAN+rVV10's least direct gap is weak: its Kane energy 2|p|²/m is 0.02 eV, as a mean over polarisations (0.00 across c and 0.06 along c). That is summed over the 2 transitions within about 0.03 eV of the lowest. The first transition at that point whose mean Kane energy is 1 eV or more lies 0.54 eV higher.", "Some polarisation reaches 1 per μm at 3.27 eV, and at 3.38 eV all of them do, a spread of 0.12 eV. By axis, it is first reached at 3.27 eV across c and 3.38 eV along c.", "Up to 10 eV, the mean ε₂, smoothed, has peaks of 7.7 at 3.9 eV and 10 at 6.2 eV."]}, "run_times": {"this_property": ["HSE06 single point with band energies (8 atoms, 32 k-points, bands at 5 k-points, spin-polarised): 47 s on 16 vCPUs (AMD EPYC).", "r²SCAN+rVV10 single point with independent-particle optics, 2 runs (8 atoms, 147 k-points, spin-polarised): 48 s (1 k-point for the optics, 29 empty bands) and 12 min (55 empty bands) on 4 vCPUs (AMD EPYC).", "Together these used 62 vCPU-minutes."]}}